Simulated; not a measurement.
{"formula": "Mg4Co7Sb6", "space_group": "Im-3m", "property": "Bader charges", "method": {"name": "r²SCAN, with Bader's analysis of the density", "program": "our DFT code", "known_error": "In our tests on over 100 crystals, our DFT code's and VASP's mean charges of an element differed by 0.01 e in the median, and by about 0.3 e at most, in perchlorates, where our DFT code's match a calculation with all the electrons."}, "notes": ["Sites are numbered by element in the order of the structure's list, and are given only where an element's atoms differ by 0.05 e or more.", "A range is over the atoms of one site, which the magnetic order or its distortion makes unlike.", "A Bader charge is not an oxidation state: in a salt it's usually smaller, and in an alloy it also counts how the atoms share the space.", "Our own script averages the atoms' charges, and gives any maximum of the density on a bond between two like atoms of a non-metal or metalloid to those atoms.", "Electrons between the atoms, as in an electride, count as an atom's unless the density has a maximum there.", "The values leave out spin–orbit coupling.", "The remaining notes are on the crystal's structure and ground state.", "r²SCAN puts the magnetic metals Cr, Fe and Co too low in energy beside many of their compounds, so one that has been made can seem unstable, most of all where that element is among its competing phases.", "r²SCAN can give a metal moments that are too large, or that the real one lacks, and can choose the wrong order."], "caution": "The crystal's structure or ground state is in some doubt; see the notes after the results.", "structure": {"cell": {"a": 8.238}, "sites": [["Mg", "8c", 0.25, 0.25, 0.25], ["Co", "2a", 0, 0, 0], ["Co", "12d", 0.25, 0, 0.5], ["Sb", "12e", 0.3122, 0, 0]], "relaxed_in": "r²SCAN", "starting_structure": "a guess, made by putting other elements into a known structure and scaling its cell"}, "values": {"mean_charges_e": {"Mg": 1.62, "Co": -0.38, "Sb": -0.64}, "charges_of_unlike_sites_e": {"Co1": -0.22, "Co2": {"from": -0.43, "to": -0.37}}, "mean_basin_volumes_Å3": {"Mg": 5.9, "Co": 15.3, "Sb": 24.8}}, "ground_state": {"method": "r²SCAN", "program": "our DFT code", "energy_above_hull_meV_per_atom": 190, "magnetic_order": "ferrimagnetic"}, "notes_on_the_results": {"notes": ["The remaining notes are on the crystal's structure and ground state.", "A non-collinear magnetic order, of which none was calculated, is likely to be lower.", "In its magnetic order, a distortion strains the crystal by up to 0.2% and shifts atoms by up to 0.01 Å, which is averaged out in the structure that is given."]}, "run_times": {"this_property": ["Our DFT code, r²SCAN single point with Bader charges (17 atoms, 8×8×8 k-mesh, spin-polarised): 83 s on 16 vCPUs (Intel Xeon)."]}}